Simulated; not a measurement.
{"series": "a molecule that takes the H off one passivated site (at H114, a dangling bond on Si, backed by two Si and one O) in a stack of Al₂O₃ on Si(001), by the molecule", "what_changes": "the molecule", "about": "These values are gathered from the members' own records, and the series may have further members that aren't given here. A pair of members is compared in the methods that have both. The methods disagree on it if two put it in opposite orders, each by more than any stated margin, and it's otherwise too close to tell if one is within that margin. Signs are counted likewise. A percentage is null where the mean size is within the margin. Agreement between methods doesn't show that they're right.", "quantities": [{"quantity": "the barrier from the start, in eV", "methods_and_checks": [{"for": ["HF"], "about": "Plane-wave PAW DFT, with waves that fade out about a cutoff of 510 eV and end at 561, the one k-point (¼, ¼, ¼) and 0.01 eV of Gaussian smearing. A learned potential proposed each route, and r²SCAN and HSE06 each relaxed its ends and its elastic band, unless a member's note says otherwise. The other hybrids are single points on HSE06's path, and the other functionals on r²SCAN's. Each member has its own lowest route, so the partner atoms can differ, as well as what the series changes. A route has a start and an end. Each is this route's own local minimum, with the reactants or the products side by side, and their lowest form can lie well under it. A site alone was relaxed once from the clean stack's structure, with no search for lower forms. Against 10 measured activation energies of H₂'s reaction with dangling bonds and of the H's loss, with zero-point terms, HSE06 was 0.35 eV off on average (16% of their size). That missed our marks, but beat predicting no change between like cases. The others' mean misses were: HISS 0.36 eV (17%), r²SCAN 0.39 eV (18%). At the Si and Ge of a channel, its barriers counted from H₂ in the gas were on average 0.33 eV too low (21%), and its energies to free an H atom 0.48 eV too high (18%). Some of the measured barriers count from H₂ dissolved in the oxide, which could move that first error by 0.1 eV (6%) either way. Those are all in Si, SiGe, SiC or SiO₂, and no other material's, passivant's or step's energy was checked. On Al₂O₃ on Si(001): The disorder of so small a cell leaves a built-in field of about 0.7 V/nm in the film, in HSE06, which shifts its levels with depth."}, {"for": ["H₂", "H₂O", "NH₃"], "about": "Plane-wave PAW DFT, with waves that fade out about a cutoff of 510 eV and end at 561, the one k-point (¼, ¼, ¼) and 0.01 eV of Gaussian smearing. A learned potential proposed each route, and r²SCAN and HSE06 each relaxed its ends and its elastic band, unless a member's note says otherwise. The other hybrids are single points on HSE06's path, and the other functionals on r²SCAN's. Each member has its own lowest route, so the partner atoms can differ, as well as what the series changes. A route has a start and an end. Each is this route's own local minimum, with the reactants or the products side by side, and their lowest form can lie well under it. Against 10 measured activation energies of H₂'s reaction with dangling bonds and of the H's loss, with zero-point terms, HSE06 was 0.35 eV off on average (16% of their size). That missed our marks, but beat predicting no change between like cases. The others' mean misses were: HISS 0.36 eV (17%), r²SCAN 0.39 eV (18%). At the Si and Ge of a channel, its barriers counted from H₂ in the gas were on average 0.33 eV too low (21%), and its energies to free an H atom 0.48 eV too high (18%). Some of the measured barriers count from H₂ dissolved in the oxide, which could move that first error by 0.1 eV (6%) either way. Those are all in Si, SiGe, SiC or SiO₂, and no other material's, passivant's or step's energy was checked. On Al₂O₃ on Si(001): The disorder of so small a cell leaves a built-in field of about 0.7 V/nm in the film, in HSE06, which shifts its levels with depth."}], "members": [{"member": "HF", "HSE06": 1.7, "HISS": 1.85, "r²SCAN": 1.64, "r²SCAN+rVV10": 1.64, "RPBE": 1.41}, {"member": "H₂", "HSE06": 2.1, "HISS": 2.29, "r²SCAN": 2.09, "r²SCAN+rVV10": 2.08, "RPBE": 1.96}, {"member": "H₂O", "note": "The two paths differ in whether Al132–O186 changes, so some of the functionals' spread may come from that.", "HSE06": 1.28, "HISS": 1.42, "r²SCAN": 1.31, "r²SCAN+rVV10": 1.32, "RPBE": 1.22}, {"member": "NH₃", "note": "In HSE06 and r²SCAN the step between the relaxed ends differs from its name, as Si98–N257 also breaks. In r²SCAN another route's end, with the products placed otherwise, lies 0.51 eV under this one's, so the barrier from there is that much higher. The two paths differ in whether Al132–O186 changes, so some of the functionals' spread may come from that.", "HSE06": 1.05, "HISS": 1.18, "r²SCAN": 1.02, "r²SCAN+rVV10": 1.0, "RPBE": 0.88}], "agreement": {"margin": 0.05, "all methods": {"on_each_member's_sign": {"agree": 4, "disagree": 0}, "on_each_pair's_order": {"agree": 6, "disagree": 0}}, "HISS against HSE06": {"on_each_member's_sign": {"agree": 4, "disagree": 0}, "on_each_pair's_order": {"agree": 6, "disagree": 0}, "mean_difference": 0.152, "mean_absolute_difference_as_percent_of_the_mean_size": 10.0, "mean_absolute_difference_in_changes_between_members_as_percent_of_their_mean_size": 5.3}, "r²SCAN against HSE06": {"on_each_member's_sign": {"agree": 4, "disagree": 0}, "on_each_pair's_order": {"agree": 6, "disagree": 0}, "mean_difference": -0.0175, "mean_absolute_difference_as_percent_of_the_mean_size": 2.1, "mean_absolute_difference_in_changes_between_members_as_percent_of_their_mean_size": 8.1}, "r²SCAN+rVV10 against HSE06": {"on_each_member's_sign": {"agree": 4, "disagree": 0}, "on_each_pair's_order": {"agree": 6, "disagree": 0}, "mean_difference": -0.0225, "mean_absolute_difference_as_percent_of_the_mean_size": 2.8, "mean_absolute_difference_in_changes_between_members_as_percent_of_their_mean_size": 9.2}, "RPBE against HSE06": {"on_each_member's_sign": {"agree": 4, "disagree": 0}, "on_each_pair's_order": {"agree": 6, "disagree": 0}, "mean_difference": -0.165, "mean_absolute_difference_as_percent_of_the_mean_size": 10.8, "mean_absolute_difference_in_changes_between_members_as_percent_of_their_mean_size": 20.2}}}, {"quantity": "the reverse barrier, in eV", "methods_and_checks": [{"for": ["HF"], "about": "Plane-wave PAW DFT, with waves that fade out about a cutoff of 510 eV and end at 561, the one k-point (¼, ¼, ¼) and 0.01 eV of Gaussian smearing. A learned potential proposed each route, and r²SCAN and HSE06 each relaxed its ends and its elastic band, unless a member's note says otherwise. The other hybrids are single points on HSE06's path, and the other functionals on r²SCAN's. Each member has its own lowest route, so the partner atoms can differ, as well as what the series changes. A route has a start and an end. Each is this route's own local minimum, with the reactants or the products side by side, and their lowest form can lie well under it. A site alone was relaxed once from the clean stack's structure, with no search for lower forms. Against 10 measured activation energies of H₂'s reaction with dangling bonds and of the H's loss, with zero-point terms, HSE06 was 0.35 eV off on average (16% of their size). That missed our marks, but beat predicting no change between like cases. The others' mean misses were: HISS 0.36 eV (17%), r²SCAN 0.39 eV (18%). At the Si and Ge of a channel, its barriers counted from H₂ in the gas were on average 0.33 eV too low (21%), and its energies to free an H atom 0.48 eV too high (18%). Some of the measured barriers count from H₂ dissolved in the oxide, which could move that first error by 0.1 eV (6%) either way. Those are all in Si, SiGe, SiC or SiO₂, and no other material's, passivant's or step's energy was checked. On Al₂O₃ on Si(001): The disorder of so small a cell leaves a built-in field of about 0.7 V/nm in the film, in HSE06, which shifts its levels with depth."}, {"for": ["H₂", "H₂O", "NH₃"], "about": "Plane-wave PAW DFT, with waves that fade out about a cutoff of 510 eV and end at 561, the one k-point (¼, ¼, ¼) and 0.01 eV of Gaussian smearing. A learned potential proposed each route, and r²SCAN and HSE06 each relaxed its ends and its elastic band, unless a member's note says otherwise. The other hybrids are single points on HSE06's path, and the other functionals on r²SCAN's. Each member has its own lowest route, so the partner atoms can differ, as well as what the series changes. A route has a start and an end. Each is this route's own local minimum, with the reactants or the products side by side, and their lowest form can lie well under it. Against 10 measured activation energies of H₂'s reaction with dangling bonds and of the H's loss, with zero-point terms, HSE06 was 0.35 eV off on average (16% of their size). That missed our marks, but beat predicting no change between like cases. The others' mean misses were: HISS 0.36 eV (17%), r²SCAN 0.39 eV (18%). At the Si and Ge of a channel, its barriers counted from H₂ in the gas were on average 0.33 eV too low (21%), and its energies to free an H atom 0.48 eV too high (18%). Some of the measured barriers count from H₂ dissolved in the oxide, which could move that first error by 0.1 eV (6%) either way. Those are all in Si, SiGe, SiC or SiO₂, and no other material's, passivant's or step's energy was checked. On Al₂O₃ on Si(001): The disorder of so small a cell leaves a built-in field of about 0.7 V/nm in the film, in HSE06, which shifts its levels with depth."}], "members": [{"member": "HF", "HSE06": 1.44, "HISS": 1.57, "r²SCAN": 1.45, "r²SCAN+rVV10": 1.44, "RPBE": 1.24}, {"member": "H₂", "HSE06": 2.1, "HISS": 2.29, "r²SCAN": 2.09, "r²SCAN+rVV10": 2.08, "RPBE": 1.96}, {"member": "H₂O", "note": "The two paths differ in whether Al132–O186 changes, so some of the functionals' spread may come from that.", "HSE06": 1.21, "HISS": 1.34, "r²SCAN": 1.3, "r²SCAN+rVV10": 1.28, "RPBE": 1.2}, {"member": "NH₃", "note": "In HSE06 and r²SCAN the step between the relaxed ends differs from its name, as Si98–N257 also breaks. In r²SCAN another route's end, with the products placed otherwise, lies 0.51 eV under this one's, so the barrier from there is that much higher. The two paths differ in whether Al132–O186 changes, so some of the functionals' spread may come from that.", "HSE06": 0.47, "HISS": 0.59, "r²SCAN": 0.53, "r²SCAN+rVV10": 0.53, "RPBE": 0.45}], "agreement": {"margin": 0.05, "all methods": {"on_each_member's_sign": {"agree": 4, "disagree": 0}, "on_each_pair's_order": {"agree": 5, "disagree": 0, "too_close_to_tell": 1}}, "HISS against HSE06": {"on_each_member's_sign": {"agree": 4, "disagree": 0}, "on_each_pair's_order": {"agree": 6, "disagree": 0}, "mean_difference": 0.143, "mean_absolute_difference_as_percent_of_the_mean_size": 10.9, "mean_absolute_difference_in_changes_between_members_as_percent_of_their_mean_size": 4.1}, "r²SCAN against HSE06": {"on_each_member's_sign": {"agree": 4, "disagree": 0}, "on_each_pair's_order": {"agree": 6, "disagree": 0}, "mean_difference": 0.0375, "mean_absolute_difference_as_percent_of_the_mean_size": 3.3, "mean_absolute_difference_in_changes_between_members_as_percent_of_their_mean_size": 6.8}, "r²SCAN+rVV10 against HSE06": {"on_each_member's_sign": {"agree": 4, "disagree": 0}, "on_each_pair's_order": {"agree": 6, "disagree": 0}, "mean_difference": 0.0275, "mean_absolute_difference_as_percent_of_the_mean_size": 2.9, "mean_absolute_difference_in_changes_between_members_as_percent_of_their_mean_size": 6.4}, "RPBE against HSE06": {"on_each_member's_sign": {"agree": 4, "disagree": 0}, "on_each_pair's_order": {"agree": 5, "disagree": 0, "too_close_to_tell": 1}, "mean_difference": -0.0925, "mean_absolute_difference_as_percent_of_the_mean_size": 7.1, "mean_absolute_difference_in_changes_between_members_as_percent_of_their_mean_size": 13.5}}}, {"quantity": "the reaction energy, in eV", "methods_and_checks": [{"for": ["HF"], "about": "Plane-wave PAW DFT, with waves that fade out about a cutoff of 510 eV and end at 561, the one k-point (¼, ¼, ¼) and 0.01 eV of Gaussian smearing. A learned potential proposed each route, and r²SCAN and HSE06 each relaxed its ends and its elastic band, unless a member's note says otherwise. The other hybrids are single points on HSE06's path, and the other functionals on r²SCAN's. Each member has its own lowest route, so the partner atoms can differ, as well as what the series changes. A route has a start and an end. Each is this route's own local minimum, with the reactants or the products side by side, and their lowest form can lie well under it. A site alone was relaxed once from the clean stack's structure, with no search for lower forms. Against 10 measured activation energies of H₂'s reaction with dangling bonds and of the H's loss, with zero-point terms, HSE06 was 0.35 eV off on average (16% of their size). That missed our marks, but beat predicting no change between like cases. The others' mean misses were: HISS 0.36 eV (17%), r²SCAN 0.39 eV (18%). At the Si and Ge of a channel, its barriers counted from H₂ in the gas were on average 0.33 eV too low (21%), and its energies to free an H atom 0.48 eV too high (18%). Some of the measured barriers count from H₂ dissolved in the oxide, which could move that first error by 0.1 eV (6%) either way. Those are all in Si, SiGe, SiC or SiO₂, and no other material's, passivant's or step's energy was checked. On Al₂O₃ on Si(001): The disorder of so small a cell leaves a built-in field of about 0.7 V/nm in the film, in HSE06, which shifts its levels with depth."}, {"for": ["H₂", "H₂O", "NH₃"], "about": "Plane-wave PAW DFT, with waves that fade out about a cutoff of 510 eV and end at 561, the one k-point (¼, ¼, ¼) and 0.01 eV of Gaussian smearing. A learned potential proposed each route, and r²SCAN and HSE06 each relaxed its ends and its elastic band, unless a member's note says otherwise. The other hybrids are single points on HSE06's path, and the other functionals on r²SCAN's. Each member has its own lowest route, so the partner atoms can differ, as well as what the series changes. A route has a start and an end. Each is this route's own local minimum, with the reactants or the products side by side, and their lowest form can lie well under it. Against 10 measured activation energies of H₂'s reaction with dangling bonds and of the H's loss, with zero-point terms, HSE06 was 0.35 eV off on average (16% of their size). That missed our marks, but beat predicting no change between like cases. The others' mean misses were: HISS 0.36 eV (17%), r²SCAN 0.39 eV (18%). At the Si and Ge of a channel, its barriers counted from H₂ in the gas were on average 0.33 eV too low (21%), and its energies to free an H atom 0.48 eV too high (18%). Some of the measured barriers count from H₂ dissolved in the oxide, which could move that first error by 0.1 eV (6%) either way. Those are all in Si, SiGe, SiC or SiO₂, and no other material's, passivant's or step's energy was checked. On Al₂O₃ on Si(001): The disorder of so small a cell leaves a built-in field of about 0.7 V/nm in the film, in HSE06, which shifts its levels with depth."}], "members": [{"member": "HF", "HSE06": 0.26, "HISS": 0.28, "r²SCAN": 0.19, "r²SCAN+rVV10": 0.21, "RPBE": 0.17}, {"member": "H₂", "HSE06": 0.0, "HISS": 0.0, "r²SCAN": 0.0, "r²SCAN+rVV10": 0.0, "RPBE": 0.0}, {"member": "H₂O", "note": "The two paths differ in whether Al132–O186 changes, so some of the functionals' spread may come from that.", "HSE06": 0.07, "HISS": 0.08, "r²SCAN": 0.02, "r²SCAN+rVV10": 0.04, "RPBE": 0.02}, {"member": "NH₃", "note": "In HSE06 and r²SCAN the step between the relaxed ends differs from its name, as Si98–N257 also breaks. In r²SCAN another route's end, with the products placed otherwise, lies 0.51 eV under this one's, so the barrier from there is that much higher. The two paths differ in whether Al132–O186 changes, so some of the functionals' spread may come from that.", "HSE06": 0.59, "HISS": 0.59, "r²SCAN": 0.49, "r²SCAN+rVV10": 0.48, "RPBE": 0.43}], "agreement": {"margin": 0.05, "all methods": {"on_each_member's_sign": {"agree": 2, "disagree": 0, "too_close_to_tell": 2}, "on_each_pair's_order": {"agree": 5, "disagree": 0, "too_close_to_tell": 1}}, "HISS against HSE06": {"on_each_member's_sign": {"agree": 3, "disagree": 0, "too_close_to_tell": 1}, "on_each_pair's_order": {"agree": 6, "disagree": 0}, "mean_difference": 0.0075, "mean_absolute_difference_as_percent_of_the_mean_size": 3.3, "mean_absolute_difference_in_changes_between_members_as_percent_of_their_mean_size": 3.6}, "r²SCAN against HSE06": {"on_each_member's_sign": {"agree": 2, "disagree": 0, "too_close_to_tell": 2}, "on_each_pair's_order": {"agree": 5, "disagree": 0, "too_close_to_tell": 1}, "mean_difference": -0.055, "mean_absolute_difference_as_percent_of_the_mean_size": 23.9, "mean_absolute_difference_in_changes_between_members_as_percent_of_their_mean_size": 16.3}, "r²SCAN+rVV10 against HSE06": {"on_each_member's_sign": {"agree": 2, "disagree": 0, "too_close_to_tell": 2}, "on_each_pair's_order": {"agree": 5, "disagree": 0, "too_close_to_tell": 1}, "mean_difference": -0.0475, "mean_absolute_difference_as_percent_of_the_mean_size": 20.7, "mean_absolute_difference_in_changes_between_members_as_percent_of_their_mean_size": 17.9}, "RPBE against HSE06": {"on_each_member's_sign": {"agree": 2, "disagree": 0, "too_close_to_tell": 2}, "on_each_pair's_order": {"agree": 5, "disagree": 0, "too_close_to_tell": 1}, "mean_difference": -0.075, "mean_absolute_difference_as_percent_of_the_mean_size": 32.6, "mean_absolute_difference_in_changes_between_members_as_percent_of_their_mean_size": 26.5}}}, {"quantity": "the top's height over the separated reactants, with the site neutral, any molecule in the gas and any carrier at the band edge of Si, in eV", "methods_and_checks": [{"for": ["HF"], "about": "Plane-wave PAW DFT, with waves that fade out about a cutoff of 510 eV and end at 561, the one k-point (¼, ¼, ¼) and 0.01 eV of Gaussian smearing. A learned potential proposed each route, and r²SCAN and HSE06 each relaxed its ends and its elastic band, unless a member's note says otherwise. The other hybrids are single points on HSE06's path, and the other functionals on r²SCAN's. Each member has its own lowest route, so the partner atoms can differ, as well as what the series changes. A route has a start and an end. Each is this route's own local minimum, with the reactants or the products side by side, and their lowest form can lie well under it. A site alone was relaxed once from the clean stack's structure, with no search for lower forms. Against 10 measured activation energies of H₂'s reaction with dangling bonds and of the H's loss, with zero-point terms, HSE06 was 0.35 eV off on average (16% of their size). That missed our marks, but beat predicting no change between like cases. The others' mean misses were: HISS 0.36 eV (17%), r²SCAN 0.39 eV (18%). At the Si and Ge of a channel, its barriers counted from H₂ in the gas were on average 0.33 eV too low (21%), and its energies to free an H atom 0.48 eV too high (18%). Some of the measured barriers count from H₂ dissolved in the oxide, which could move that first error by 0.1 eV (6%) either way. Those are all in Si, SiGe, SiC or SiO₂, and no other material's, passivant's or step's energy was checked. On Al₂O₃ on Si(001): The disorder of so small a cell leaves a built-in field of about 0.7 V/nm in the film, in HSE06, which shifts its levels with depth."}, {"for": ["H₂", "H₂O", "NH₃"], "about": "Plane-wave PAW DFT, with waves that fade out about a cutoff of 510 eV and end at 561, the one k-point (¼, ¼, ¼) and 0.01 eV of Gaussian smearing. A learned potential proposed each route, and r²SCAN and HSE06 each relaxed its ends and its elastic band, unless a member's note says otherwise. The other hybrids are single points on HSE06's path, and the other functionals on r²SCAN's. Each member has its own lowest route, so the partner atoms can differ, as well as what the series changes. A route has a start and an end. Each is this route's own local minimum, with the reactants or the products side by side, and their lowest form can lie well under it. Against 10 measured activation energies of H₂'s reaction with dangling bonds and of the H's loss, with zero-point terms, HSE06 was 0.35 eV off on average (16% of their size). That missed our marks, but beat predicting no change between like cases. The others' mean misses were: HISS 0.36 eV (17%), r²SCAN 0.39 eV (18%). At the Si and Ge of a channel, its barriers counted from H₂ in the gas were on average 0.33 eV too low (21%), and its energies to free an H atom 0.48 eV too high (18%). Some of the measured barriers count from H₂ dissolved in the oxide, which could move that first error by 0.1 eV (6%) either way. Those are all in Si, SiGe, SiC or SiO₂, and no other material's, passivant's or step's energy was checked. On Al₂O₃ on Si(001): The disorder of so small a cell leaves a built-in field of about 0.7 V/nm in the film, in HSE06, which shifts its levels with depth."}], "members": [{"member": "HF", "HSE06": 1.34, "HISS": 1.4, "r²SCAN": 1.06, "r²SCAN+rVV10": 0.89, "RPBE": 1.49}, {"member": "H₂", "HSE06": 2.31, "HISS": 2.45, "r²SCAN": 2.22, "r²SCAN+rVV10": 2.1, "RPBE": 2.45}, {"member": "H₂O", "note": "The two paths differ in whether Al132–O186 changes, so some of the functionals' spread may come from that.", "HSE06": 1.25, "HISS": 1.29, "r²SCAN": 1.04, "r²SCAN+rVV10": 0.82, "RPBE": 1.73}, {"member": "NH₃", "note": "In HSE06 and r²SCAN the step between the relaxed ends differs from its name, as Si98–N257 also breaks. In r²SCAN another route's end, with the products placed otherwise, lies 0.51 eV under this one's, so the barrier from there is that much higher. The two paths differ in whether Al132–O186 changes, so some of the functionals' spread may come from that.", "HSE06": 1.43, "HISS": 1.5, "r²SCAN": 1.2, "r²SCAN+rVV10": 0.9, "RPBE": 1.91}], "agreement": {"margin": 0.05, "all methods": {"on_each_member's_sign": {"agree": 4, "disagree": 0}, "on_each_pair's_order": {"agree": 4, "disagree": 1, "too_close_to_tell": 1}}, "HISS against HSE06": {"on_each_member's_sign": {"agree": 4, "disagree": 0}, "on_each_pair's_order": {"agree": 6, "disagree": 0}, "mean_difference": 0.0775, "mean_absolute_difference_as_percent_of_the_mean_size": 4.9, "mean_absolute_difference_in_changes_between_members_as_percent_of_their_mean_size": 9.5}, "r²SCAN against HSE06": {"on_each_member's_sign": {"agree": 4, "disagree": 0}, "on_each_pair's_order": {"agree": 5, "disagree": 0, "too_close_to_tell": 1}, "mean_difference": -0.202, "mean_absolute_difference_as_percent_of_the_mean_size": 12.8, "mean_absolute_difference_in_changes_between_members_as_percent_of_their_mean_size": 18.0}, "r²SCAN+rVV10 against HSE06": {"on_each_member's_sign": {"agree": 4, "disagree": 0}, "on_each_pair's_order": {"agree": 5, "disagree": 0, "too_close_to_tell": 1}, "mean_difference": -0.405, "mean_absolute_difference_as_percent_of_the_mean_size": 25.6, "mean_absolute_difference_in_changes_between_members_as_percent_of_their_mean_size": 30.0}, "RPBE against HSE06": {"on_each_member's_sign": {"agree": 4, "disagree": 0}, "on_each_pair's_order": {"agree": 5, "disagree": 1}, "mean_difference": 0.312, "mean_absolute_difference_as_percent_of_the_mean_size": 19.7, "mean_absolute_difference_in_changes_between_members_as_percent_of_their_mean_size": 41.3}}}]}